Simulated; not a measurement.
{"formula": "SmOs2B2", "space_group": "Fddd", "property": "plasma frequency and Fermi velocity", "method": {"name": "r²SCAN", "program": "Our DFT code and BoltzTraP2 26.3.1", "known_error": "In our tests on 28 metals, its plasma frequencies missed the measured ones by 13% in the median and were mostly too high, most of all in the magnets Fe and FeSn, at 1.7 and 2.6 times the measured."}, "notes": ["BoltzTraP2 interpolated the bands from 254 irreducible k-points. The sums over the Fermi surface are at 300 K, without spin–orbit coupling. The plasma frequency is Drude's, unscreened. All electrons are taken to have one mean free path λ, which isn't calculated. Correlations that make electrons heavier are left out.", "The remaining notes are on the crystal's structure and ground state.", "Sm is calculated as trivalent, with its 4f electrons held in the core, so their moment and levels are left out. Its PAW file is pslibrary's, regenerated with an added f projector that was set by agreement with VASP.", "The ground state's values with spin–orbit coupling are our DFT code's without it, plus the changes that VASP finds in r²SCAN, since our DFT code can't add it with our PAW files that hold 4f electrons in the core."], "values": {"plasma_frequency_eV": 2.83, "rms_fermi_velocity_1e5_m_per_s": 3.83, "resistivity_times_mean_free_path_1e-16_ohm_m2": 25.7, "lowest_plasma_frequency_eV": 1.92, "highest_plasma_frequency_eV": 3.2, "resistivity_times_mean_free_path_along_best_axis_1e-16_ohm_m2": 20.9, "resistivity_times_mean_free_path_along_worst_axis_1e-16_ohm_m2": 46.7}, "structure": {"origin_choice": 2, "cell": {"a": 6.643, "b": 9.031, "c": 9.901}, "sites": [["Sm", "8a", 0.125, 0.125, 0.125], ["Os", "16g", 0.125, 0.125, 0.4874], ["B", "16f", 0.125, 0.4374, 0.125]], "relaxed_in": "r²SCAN", "starting_structure": "a calculated one from the Materials Project"}, "ground_state": {"method": "r²SCAN", "program": "our DFT code", "energy_above_hull_meV_per_atom": 0, "magnetic_order_without_4f_moments": "none"}, "notes_on_the_results": {"notes": ["The plasma frequency is 3.20 eV along c, 3.19 along b and 1.92 along a, with a root mean square of 2.83. On their own k-mesh, these sums have 0.31 states per eV and atom at the Fermi level.", "The resistivity times λ is 20.9 × 10⁻¹⁶ Ω m² along c, 21.1 along b and 46.7 along a, with a harmonic mean of 25.7."]}, "run_times": {"this_property": ["Our DFT code, r²SCAN single point with band energies, 3 runs (10 atoms, 7×7×7 k-mesh): from 9 s (bands at 99 k-points) to 11 s (bands at 320 k-points) on 16 vCPUs (AMD EPYC), summing to 31 s.", "BoltzTraP2, band interpolation and Boltzmann transport, 2 runs (10 atoms, 6 bands): 4 s (99 irreducible k-points) and 4 s (254 irreducible k-points) on 4 vCPUs (Intel Xeon).", "Together these used 8.8 vCPU-minutes."]}}